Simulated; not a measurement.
{"formula": "ScMn2B2", "space_group": "I4/mmm", "property": "electric field gradients and quadrupole couplings", "method": {"name": "r²SCAN", "program": "dft", "known_error": "In our tests on 74 crystals, none a known magnet or with a U, 83 quadrupole couplings lay typically 10% from the measured ones, but small ones can be far off, and in four salts with nearly degenerate d orbitals Fe's Mössbauer splittings were mostly 1.6 to 3 times too large."}, "notes": ["The gradients are for atoms at rest. Vzz is the tensor's principal value of largest size. A coupling is the size of eQVzz/h, for the isotope's tabulated quadrupole moment Q (Stone, IAEA, INDC(NDS)-0833, 2021).", "The gradients are those of the magnetic state, whose order, uneven filling of the orbitals or slight distortion can give a site a gradient or an asymmetry that the structure's symmetry forbids. Where it makes a site's atoms differ, the largest is given. An NQR line leaves out the hyperfine field of that order, which would split it.", "The remaining notes are on the crystal's structure and ground state.", "r²SCAN can give a metal moments that are too large, or that the real one lacks, and can choose the wrong order."], "caution": "Some of these results are doubtful; see the notes after them.", "structure": {"cell": {"a": 3.448, "c": 9.24}, "sites": [["Sc", "2a", 0, 0, 0], ["Mn", "4d", 0, 0.5, 0.25], ["B", "4e", 0, 0, 0.4034]], "relaxed_in": "r²SCAN", "starting_structure": "a calculated one, made by putting other elements into a structure from the Materials Project or the Crystallography Open Database and relaxing it with the learned potential PET-OMat"}, "values": {"sites": {"Sc": {"Vzz_1e21_V_per_m2": -1.48, "asymmetry": 0.0, "isotope": "45Sc", "quadrupole_coupling_size_MHz": 7.86, "highest_NQR_line_MHz": 1.69}, "Mn": {"Vzz_1e21_V_per_m2": 2.66, "asymmetry": 0.0, "isotope": "55Mn", "quadrupole_coupling_size_MHz": 21.2, "highest_NQR_line_MHz": 6.36}, "B": {"Vzz_1e21_V_per_m2": -0.33, "asymmetry": 0.0, "Vzz_axis": "along c (towards a neighbouring B)", "isotope": "11B", "quadrupole_coupling_size_MHz": 0.326, "highest_NQR_line_MHz": 0.163}}}, "ground_state": {"method": "r²SCAN", "program": "dft", "energy_above_hull_meV_per_atom": 53, "magnetic_order": "antiferromagnetic"}, "notes_on_the_results": {"notes": ["By Löwdin's projections, B's p orbital along the axis of Vzz holds 0.98 electrons, and the two across it 0.97 each on average. These counts move charge from anions to cations, so they compare only between sites with like neighbours, and to about 0.03 electron. In our tests an imbalance of under 0.2 electron followed the gradient poorly.", "At Sc and Mn, a coarser mesh of k-points may change the gradient by up to a quarter, or by 0.04 × 10²¹ V/m² where it is small."]}, "run_times": {"this_property": ["r²SCAN single point with electric field gradients (5 atoms, 6,912 k-points, spin-polarised): 45 s on 16 vCPUs (AMD EPYC).", "r²SCAN single point with electric field gradients (5 atoms, 3,888 k-points, spin-polarised): 89 s on 4 vCPUs (AMD EPYC).", "r²SCAN single point (5 atoms, 1,600 k-points, spin-polarised): 44 s on 4 vCPUs (AMD EPYC).", "Together these used 21 vCPU-minutes."]}}